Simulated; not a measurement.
{"formula": "CrO3", "space_group": "P2_1/c", "property": "band gap under pressure", "method": {"name": "r²SCAN+rVV10, from cells of slightly less and more volume with the shape and atoms relaxed, at 0 K", "program": "dft", "known_error": "In our tests of r²SCAN on nine mostly stiff crystals without moments, the gap's dE/d ln V was on average 1.0 eV from the measured one and its dE/dP 7 meV per GPa, though a soft crystal's error per GPa can be many times that."}, "notes": ["Its molecules, chains or layers are only weakly bound to one another, so the modulus, and any slope per GPa, is rough.", "The remaining notes are on the crystal's structure and ground state.", "The gap in r²SCAN+rVV10 is typically 20 to 30% too narrow, by our tests."], "caution": "Some of these results are doubtful; see the notes after them.", "values": {"gap_slope_with_pressure_meV_per_GPa": -12.6, "gap_slope_with_log_volume_eV": 0.15, "least_direct_gap_slope_with_log_volume_eV": 0.12, "hydrostatic_bulk_modulus_GPa": 11.6}, "structure": {"cell": {"a": 6.289, "b": 4.623, "c": 8.257, "beta": 107.9}, "sites": [["Cr", "4e", 0.1735, 0.0146, 0.2927], ["O", "4e", -0.0034, 0.2426, 0.6502], ["O", "4e", 0.3138, 0.1805, 0.4549], ["O", "4e", 0.3307, 0.6365, 0.7046]], "relaxed_in": "r²SCAN+rVV10", "starting_structure": "a calculated one from the Alexandria database"}, "ground_state": {"method": "r²SCAN+rVV10", "program": "dft", "energy_above_hull_meV_per_atom": 78, "band_gap_eV": 1.98, "magnetic_order": "none"}, "notes_on_the_results": {"notes": ["With 2% less and more volume (steps of 0.02 in ln V), and the shape and atoms relaxed, the pressure changes by +0.25 and −0.22 GPa, which is a bulk modulus of 11.6 GPa. Each 1% of volume changes a by 0.12%, b by 0.56% and c by 0.28%, and the angles too.", "The r²SCAN+rVV10 gap changes by −2 meV when squeezed and by +3 meV when stretched, so dE/d ln V is 0.15 eV and dE/dP is −12.6 meV per GPa.", "The least direct gap changes by −2 meV when squeezed and by +3 meV when stretched, so its dE/d ln V is 0.12 eV and its dE/dP is −10.6 meV per GPa.", "A slope of under 1 eV in the volume is within the method's error, so even its sign is unsure.", "The remaining notes are on the crystal's structure and ground state.", "Another structure of this formula, one from the Materials Project in space group Ama2, lies 36 meV per atom below the crystal."]}, "run_times": {"this_property": ["r²SCAN+rVV10 relaxation in a fixed cell, 9 runs (16 atoms, 160 k-points): from 8 s (3 steps) to 35 s (6 steps) on 16 vCPUs, summing to 2.5 min.", "r²SCAN+rVV10 single point with band energies, 3 runs (16 atoms): from 7 s (50 k-points, bands at 58 k-points) to 10 s (36 k-points, bands at 62 k-points) on 16 vCPUs (Intel Xeon), summing to 26 s.", "Together these used 46 vCPU-minutes."]}}